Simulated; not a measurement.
{"material": "amorphous SiO₂/largely crystalline HfO₂ with an oxide layer of 50% Gd and 50% Sm", "family": "dipole layers between amorphous silica and largely crystalline hafnia", "design": {"dopant": "Sm", "codopant": "Gd", "share": 50}, "added_cations_1e14_per_cm2": {"Gd": 3.63, "Sm": 3.63}, "method": "Learned potentials made this structure. NEP89 quenched the two films, and PET-MAD relaxed them, and then, with every mass set to 25 u, melted the middle of the stack at 5000 K, held it at 3200 K for 4.5 ps, cooled it to 1400 K in 9 ps and then to 100 K, and relaxed it. r²SCAN in VASP at 420 eV (PAW, Γ point, dipole correction) then relaxed it for up to 12 steps, towards 0.12 eV/Å. Atoms tagged 0 stayed where the potentials put them, and those tagged 2 moved as one body. A threshold shift is the vacuum step of a blank, which is the same stack with a layer of HfO₂, less this stack's. The learned potential is poor for open 4f shells, so it melted Y in place of Gd, and only the DFT relaxation tells the two apart. There Gd is trivalent, with its 4f electrons held in the core, so their levels are left out of the gap. The learned potential is poor for open 4f shells, so it melted Y in place of Sm, and only the DFT relaxation tells the two apart. There Sm is trivalent, with its 4f electrons held in the core, so their levels are left out of the gap. Our DFT code has no PAW file of Eu, Gd or Yb with 4f in the core, so VASP calculated these cells. The undoped ones are our DFT code's.", "check_against_measurements": "This method missed its check: for six elements, differences between mean shifts were 0.32 V off, where 0.25 was allowed and predicting no change gives 0.44. That supports a large change's direction, and not its size. The other quantities are unchecked. Measured with Gd alone, in other stacks: about −0.35 V from a cap of unknown dose, though +0.11 V without the gate's silicon overlayer (Caraveo-Frescas et al., Applied Physics Letters, 2012). No measured shift was compared for Sm.", "limits": "There is no silicon channel, gate metal or fixed charge, and the layer was put at the interface by hand. The potentials have no explicit long-range electrostatics. PET-MAD's energies favour large dipoles more than r²SCAN's do, so it probably exaggerates differences between layers. The slab's free faces can set its gap. The melt's height is fixed by an assumed volume for each oxide, which the added thickness mostly repeats.", "note": "This is one small glass. Its step scatters from glass to glass by 0.6 to 1.2 V, depending on the layer, so only the mean of many is a prediction. A state's shares are of its weight inside VASP's PAW spheres, and another division would give other shares.", "caution": "Some of these results are doubtful; see the notes after them.", "zero_of_the_shifts": "The blank only adds HfO₂ to HfO₂, which should shift nothing, yet its vacuum step lies 0.26 ± 0.05 V from that of the stack with no layer, for an unknown cause. So the zero of these shifts is unsure by about that much, and those from the blank were mostly more negative than the measured ones.", "threshold_shift_of_all_cells_V": {"mean": -0.564, "standard_error": 0.083, "cells": 127, "mean_from_the_stack_with_no_layer": -0.296}, "r2SCAN": {"vacuum_step_hafnia_less_silica_eV": -0.574, "slab_gap_eV": 3.761, "highest_filled_state_shares": {"O": 0.86, "Si": 0.0, "Hf": 0.01, "Gd": 0.11, "Sm": 0.02}, "lowest_empty_state_shares": {"O": 0.24, "Si": 0.03, "Hf": 0.52, "Gd": 0.09, "Sm": 0.13}, "threshold_shift_V": -0.222, "largest_force_left_eV_per_angstrom": 1.008, "dopants": {"Gd": {"effective_coordination_number": 4.88, "oxygen_bond_angstrom": 2.262, "share_of_its_oxygens_on_Si": 0.44, "share_of_its_oxygens_on_Hf": 0.44}, "Sm": {"effective_coordination_number": 5.08, "oxygen_bond_angstrom": 2.29, "share_of_its_oxygens_on_Si": 0.45, "share_of_its_oxygens_on_Hf": 0.45}}, "Si_O_Si_bridges": 43, "oxygens_on_one_Si": 10, "O_O_bonds": 0}, "structure_from_the_learned_potentials": {"cell_angstrom": [10.5, 10.5, 29.0], "elements": "O Si O O Si O O O Si O O O Si Si O O Si O O Si Si Si O O O O O O O Si Si O O Si O Si Si O Si O O O O O O O Si O O Si O Si O Si O Si O O O Si O O O Si O O Si Si O O O O O O Hf O O Hf O Hf O Hf O O Hf O O O O O O Hf O O Hf Hf O O Hf O Hf O O O O O O Hf Hf Hf O Hf O Hf Hf O Hf O O O O Hf O O O Hf Hf O O Hf O O O Hf O O Hf O O O Hf O O O Gd O O Sm Sm O O O Gd O O Sm Sm O O Gd O O O Gd", "tags": "11101001111001111000000001101101110011010000100011111010011010010000101122212222121121212211212111112211211111222112112211221221122212111222122111111111111111111111", "positions_angstrom": [[7.235, 8.01, 10.303], [0.974, 7.344, 12.93], [5.958, 6.175, 8.978], [5.727, 4.44, 7.193], [2.712, 8.164, 10.709], [9.86, 3.636, 5.793], [4.069, 10.345, 7.532], [9.322, 9.455, 10.411], [3.038, 2.052, 15.658], [7.058, 4.035, 9.684], [2.504, 7.392, 12.158], [3.89, 1.062, 5.189], [5.192, 7.603, 5.977], [6.019, 1.224, 10.941], [0.819, 4.981, 9.899], [3.251, 5.681, 8.98], [1.669, 6.079, 9.08], [2.062, 2.992, 5.542], [9.553, 6.292, 5.951], [6.739, 4.906, 8.35], [4.602, 10.347, 5.986], [10.162, 10.208, 6.419], [0.714, 2.523, 7.729], [4.682, 3.587, 5.105], [3.867, 2.398, 7.448], [8.086, 8.664, 12.603], [2.175, 1.363, 12.188], [0.279, 1.008, 5.622], [8.994, 2.387, 9.081], [8.411, 8.626, 9.316], [3.622, 2.554, 5.828], [0.249, 8.718, 12.533], [4.944, 1.845, 11.958], [6.679, 8.604, 11.763], [6.201, 0.14, 6.154], [4.479, 6.776, 8.821], [9.393, 9.473, 12.072], [0.595, 1.26, 10.15], [4.22, 1.172, 8.474], [3.078, 1.342, 9.591], [7.399, 4.626, 5.217], [4.439, 8.884, 5.279], [8.222, 4.952, 7.664], [5.248, 6.187, 5.182], [5.601, 1.248, 9.341], [1.017, 6.368, 7.658], [5.783, 4.693, 5.6], [9.318, 7.638, 8.287], [0.072, 6.167, 12.218], [0.263, 4.771, 11.409], [2.418, 9.714, 10.816], [2.071, 0.79, 10.71], [1.296, 3.9, 12.261], [8.778, 4.847, 6.117], [6.18, 10.183, 11.481], [7.301, 9.563, 6.657], [8.658, 9.953, 5.878], [1.758, 5.371, 18.304], [1.543, 7.513, 9.817], [10.303, 7.266, 7.042], [7.456, 1.98, 11.149], [10.142, 0.188, 7.973], [4.367, 7.405, 7.347], [8.233, 3.113, 10.307], [7.586, 9.566, 8.259], [0.325, 8.695, 6.388], [10.347, 1.604, 8.74], [0.586, 2.57, 6.114], [9.35, 3.876, 11.275], [6.732, 8.081, 6.254], [1.41, 7.295, 14.461], [4.15, 7.865, 9.998], [8.774, 9.375, 21.881], [5.274, 6.653, 22.08], [1.775, 8.127, 23.466], [9.112, 5.026, 18.119], [3.516, 1.731, 23.889], [0.021, 0.29, 22.359], [5.267, 4.123, 21.883], [0.021, 5.539, 22.366], [6.666, 10.222, 14.639], [5.276, 8.126, 23.47], [0.762, 2.575, 19.071], [5.07, 5.137, 18.27], [7.022, 0.289, 22.367], [3.771, 6.394, 16.29], [7.02, 1.728, 23.895], [1.585, 7.894, 17.911], [0.024, 9.422, 23.833], [1.772, 6.652, 22.078], [4.381, 2.191, 14.707], [8.747, 3.891, 19.775], [1.771, 1.403, 22.074], [0.042, 7.929, 20.035], [8.768, 2.875, 23.471], [1.783, 9.147, 19.771], [3.537, 0.021, 20.212], [7.012, 7.916, 19.992], [7.007, 1.283, 18.493], [3.56, 5.293, 20.248], [1.768, 2.874, 23.467], [7.027, 9.422, 23.843], [0.002, 5.153, 20.253], [0.023, 0.166, 16.325], [3.524, 6.982, 23.889], [1.81, 0.034, 18.329], [8.889, 2.41, 18.373], [5.222, 3.818, 19.77], [10.398, 0.904, 18.267], [3.538, 6.554, 18.277], [0.02, 1.728, 23.891], [3.522, 5.539, 22.365], [8.773, 6.653, 22.079], [3.668, 1.222, 18.403], [1.866, 4.008, 19.786], [8.771, 1.406, 22.077], [0.043, 6.536, 18.604], [3.472, 8.012, 19.772], [3.526, 9.425, 23.841], [0.025, 6.98, 23.894], [5.387, 7.668, 18.141], [8.676, 9.023, 19.756], [5.279, 9.373, 21.885], [5.272, 1.402, 22.081], [7.126, 5.244, 20.005], [8.775, 8.126, 23.467], [7.021, 5.538, 22.368], [8.768, 7.546, 18.157], [4.234, 4.91, 13.97], [3.521, 0.289, 22.364], [7.012, 4.171, 23.844], [1.778, 9.374, 21.88], [5.296, 10.474, 18.279], [5.268, 2.877, 23.469], [7.023, 10.47, 20.24], [10.435, 10.479, 20.14], [5.311, 9.066, 19.733], [8.762, 4.125, 21.886], [7.026, 6.979, 23.895], [1.768, 4.124, 21.884], [6.985, 6.432, 18.278], [0.014, 4.171, 23.84], [3.517, 4.174, 23.841], [3.461, 2.728, 19.837], [4.922, 0.028, 13.728], [7.032, 2.735, 20.019], [3.142, 0.616, 16.394], [3.846, 7.114, 14.104], [0.211, 2.168, 13.196], [3.449, 9.186, 14.618], [9.264, 2.632, 14.718], [1.857, 2.403, 14.625], [3.434, 3.19, 12.919], [9.468, 0.376, 12.876], [6.934, 5.248, 16.507], [1.815, 9.311, 16.079], [8.448, 3.648, 16.405], [5.473, 8.03, 12.647], [3.166, 3.04, 16.938], [4.837, 4.423, 16.072], [7.308, 1.833, 16.524], [8.583, 10.333, 18.203], [5.341, 2.48, 18.211], [8.473, 0.53, 15.163]]}, "structure_after_r2SCAN": {"cell_angstrom": [10.5, 10.5, 29.0], "elements": "O Si O O Si O O O Si O O O Si Si O O Si O O Si Si Si O O O O O O O Si Si O O Si O Si Si O Si O O O O O O O Si O O Si O Si O Si O Si O O O Si O O O Si O O Si Si O O O O O O Hf O O Hf O Hf O Hf O O Hf O O O O O O Hf O O Hf Hf O O Hf O Hf O O O O O O Hf Hf Hf O Hf O Hf Hf O Hf O O O O Hf O O O Hf Hf O O Hf O O O Hf O O Hf O O O Hf O O O Gd O O Sm Sm O O O Gd O O Sm Sm O O Gd O O O Gd", "tags": "11101001111001111000000001101101110011010000100011111010011010010000101122212222121121212211212111112211211111222112112211221221122212111222122111111111111111111111", "positions_angstrom": [[7.288, 7.915, 10.219], [0.97, 7.245, 12.87], [5.946, 6.156, 8.986], [5.727, 4.44, 7.193], [2.681, 8.117, 10.685], [9.86, 3.636, 5.793], [4.069, 10.345, 7.532], [9.345, 9.416, 10.361], [2.78, 2.097, 15.543], [7.028, 3.995, 9.665], [2.498, 7.303, 12.112], [3.89, 1.062, 5.189], [5.192, 7.603, 5.977], [6.045, 1.094, 10.951], [0.737, 4.936, 9.757], [3.258, 5.657, 8.959], [1.671, 6.037, 9.051], [2.062, 2.992, 5.542], [9.553, 6.292, 5.951], [6.739, 4.906, 8.35], [4.602, 10.347, 5.986], [10.162, 10.208, 6.419], [0.714, 2.523, 7.729], [4.682, 3.587, 5.105], [3.867, 2.398, 7.448], [8.136, 8.47, 12.53], [2.24, 1.23, 12.18], [0.279, 1.008, 5.622], [8.969, 2.358, 9.036], [8.42, 8.604, 9.28], [3.622, 2.554, 5.828], [0.294, 8.643, 12.451], [4.988, 1.716, 11.993], [6.726, 8.475, 11.685], [6.201, 0.14, 6.154], [4.479, 6.776, 8.821], [9.4, 9.331, 12.007], [0.586, 1.282, 10.175], [4.22, 1.172, 8.474], [3.057, 1.338, 9.569], [7.399, 4.626, 5.217], [4.439, 8.884, 5.279], [8.222, 4.952, 7.664], [5.248, 6.187, 5.182], [5.586, 1.219, 9.357], [1.017, 6.368, 7.658], [5.783, 4.693, 5.6], [9.318, 7.638, 8.287], [0.046, 6.097, 12.134], [0.248, 4.735, 11.281], [2.346, 9.657, 10.696], [2.078, 0.734, 10.684], [1.362, 3.878, 12.03], [8.778, 4.847, 6.117], [6.25, 10.046, 11.394], [7.301, 9.563, 6.657], [8.658, 9.953, 5.878], [1.719, 5.328, 18.005], [1.513, 7.442, 9.819], [10.303, 7.266, 7.042], [7.469, 1.902, 11.118], [10.142, 0.188, 7.973], [4.367, 7.405, 7.347], [8.196, 3.058, 10.27], [7.586, 9.566, 8.259], [0.325, 8.695, 6.388], [10.347, 1.604, 8.74], [0.586, 2.57, 6.114], [9.342, 3.819, 11.213], [6.732, 8.081, 6.254], [1.28, 7.175, 14.42], [4.122, 7.863, 9.975], [8.763, 9.27, 21.503], [5.264, 6.548, 21.703], [1.764, 8.022, 23.088], [9.116, 4.986, 17.809], [3.506, 1.626, 23.512], [0.01, 0.185, 21.982], [5.257, 4.018, 21.506], [0.01, 5.434, 21.989], [6.538, 9.982, 14.501], [5.266, 8.021, 23.093], [0.21, 2.678, 19.233], [5.111, 5.093, 18.056], [7.012, 0.184, 21.99], [3.738, 6.2, 16.103], [7.01, 1.623, 23.517], [1.565, 7.888, 17.645], [0.014, 9.317, 23.456], [1.762, 6.547, 21.7], [4.202, 2.391, 14.718], [8.892, 3.73, 19.387], [1.76, 1.298, 21.696], [0.018, 7.91, 19.706], [8.758, 2.77, 23.093], [1.746, 9.111, 19.411], [3.537, -0.065, 19.853], [6.999, 7.861, 19.651], [6.933, 1.254, 18.076], [3.511, 5.198, 19.898], [1.758, 2.769, 23.09], [7.017, 9.317, 23.466], [0.001, 5.176, 19.921], [-0.032, 0.316, 16.048], [3.513, 6.878, 23.512], [1.742, 0.138, 18.052], [8.784, 2.362, 17.816], [5.231, 3.711, 19.456], [10.291, 0.94, 17.998], [3.531, 6.465, 18.06], [0.01, 1.623, 23.513], [3.512, 5.434, 21.987], [8.763, 6.548, 21.702], [3.627, 1.128, 18.115], [1.827, 3.915, 19.436], [8.76, 1.3, 21.7], [0.02, 6.496, 18.315], [3.439, 7.974, 19.461], [3.516, 9.32, 23.464], [0.015, 6.875, 23.517], [5.352, 7.594, 17.846], [8.648, 8.976, 19.393], [5.269, 9.268, 21.507], [5.262, 1.296, 21.703], [7.172, 5.139, 19.704], [8.765, 8.021, 23.09], [7.011, 5.433, 21.991], [8.755, 7.508, 17.843], [4.402, 4.84, 13.747], [3.511, 0.184, 21.986], [7.001, 4.066, 23.467], [1.768, 9.269, 21.503], [5.27, 10.417, 17.916], [5.258, 2.772, 23.092], [6.998, 10.404, 19.853], [10.369, 10.407, 19.773], [5.296, 9.003, 19.378], [8.752, 4.02, 21.509], [7.015, 6.874, 23.518], [1.758, 4.019, 21.506], [6.977, 6.37, 18.044], [0.003, 4.066, 23.463], [3.507, 4.069, 23.464], [3.393, 2.631, 19.533], [4.711, 0.221, 13.954], [7.048, 2.658, 19.57], [3.148, 0.562, 15.999], [4.063, 7.044, 13.961], [0.114, 2.096, 12.886], [3.312, 9.118, 14.298], [9.074, 2.531, 14.308], [1.692, 2.522, 14.463], [3.438, 3.233, 12.741], [9.394, 0.218, 12.798], [6.857, 5.328, 16.212], [1.637, 9.232, 15.729], [8.383, 3.71, 15.966], [5.576, 7.7, 12.432], [2.765, 2.876, 16.968], [4.869, 4.276, 15.913], [7.07, 1.885, 16.109], [8.549, 10.32, 17.821], [5.227, 2.448, 17.835], [8.347, 0.453, 14.95]]}, "notes_on_the_results": {"known_limit": "Where our DFT code holds a lanthanide's 4f shell in the core, it uses pslibrary's PAW files with an added f projector. That projector was set by agreement with VASP, so a repeat in VASP isn't wholly independent. "}, "run_times": ["melt and quench of 2 cells with the learned potential PET-MAD, 64 runs (164 atoms): 3,923 to 6,856 s each on 4 vCPUs (AMD EPYC).", "r²SCAN relaxation in VASP, 127 runs (164 atoms): 1,276 to 7,498 s each on 16 vCPUs (AMD EPYC, Intel Xeon).", "HSE06 single point in VASP, 4 runs (164 atoms): 1,474 to 2,266 s each on 16 vCPUs (AMD EPYC)."]}